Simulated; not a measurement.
{"series": "Nb adatoms at steps of Ti", "what_changes": "the step", "about": "These values are gathered from the members' own records, and the series may have further members that aren't given here. A pair of members is compared in the methods that have both. The methods disagree on it if two put it in opposite orders, each by more than any stated margin, and it's otherwise too close to tell if one is within that margin. Signs are counted likewise. A percentage is null where the mean size is within the margin. Agreement between methods doesn't show that they're right.", "quantities": [{"quantity": "energy at the step's foot, from the terrace, in eV", "methods_and_checks": ["Plane-wave PAW in the DFT code. Sites and paths were searched on a learned potential that was corrected to each member's first method, and were converged in every semilocal one, while any hybrid's values are single points. The steps lie only four to six rows apart, and wider terraces weren't tried. That, the slab's thinness and its k-mesh can each move a small value by a large part of itself. It is negative where the step's foot binds the adatom more strongly than the terrace does. It wasn't checked against measurements."], "members": [{"member": "a B step (with a triangular microfacet) of Ti(0001)", "note": "Its own record lists a doubt, and the adatom is only metastable on the surface.", "PBEsol": -1.274, "RPBE": -1.065}, {"member": "an A step (with a square microfacet) of Ti(0001)", "note": "Its own record lists a doubt, and the adatom is only metastable on the surface.", "PBEsol": -0.81, "RPBE": -0.797}], "agreement": {"margin": 0.02, "RPBE against PBEsol": {"on_each_member's_sign": {"agree": 2, "disagree": 0}, "on_each_pair's_order": {"agree": 1, "disagree": 0}, "mean_difference": 0.111, "mean_absolute_difference_as_percent_of_the_mean_size": 10.7, "mean_absolute_difference_in_changes_between_members_as_percent_of_their_mean_size": 42.2}}}, {"quantity": "adsorption energy at the step's foot, in eV", "methods_and_checks": ["Plane-wave PAW in the DFT code. Sites and paths were searched on a learned potential that was corrected to each member's first method, and were converged in every semilocal one, while any hybrid's values are single points. The steps lie only four to six rows apart, and wider terraces weren't tried. That, the slab's thinness and its k-mesh can each move a small value by a large part of itself. An adsorption energy is from the clean slab and the free atom, and is negative where the atom binds. Against 26 measured adsorption energies of metal atoms, nearly all on metals, r²SCAN+rVV10's median error is 26% (0.53 eV; always guessing the measured median gives 15%), and it binds too strongly in 21. That misses our mark of 10%."], "members": [{"member": "a B step (with a triangular microfacet) of Ti(0001)", "note": "Its own record lists a doubt, and the adatom is only metastable on the surface.", "PBEsol": -7.282, "r²SCAN+rVV10": -6.162, "RPBE": -5.921}, {"member": "an A step (with a square microfacet) of Ti(0001)", "note": "Its own record lists a doubt, and the adatom is only metastable on the surface.", "PBEsol": -6.832, "r²SCAN+rVV10": -5.874, "RPBE": -5.614}], "agreement": {"margin": 0.02, "all methods": {"on_each_member's_sign": {"agree": 2, "disagree": 0}, "on_each_pair's_order": {"agree": 1, "disagree": 0}}, "r²SCAN+rVV10 against PBEsol": {"on_each_member's_sign": {"agree": 2, "disagree": 0}, "on_each_pair's_order": {"agree": 1, "disagree": 0}, "mean_difference": 1.04, "mean_absolute_difference_as_percent_of_the_mean_size": 14.7, "mean_absolute_difference_in_changes_between_members_as_percent_of_their_mean_size": 36.0}, "RPBE against PBEsol": {"on_each_member's_sign": {"agree": 2, "disagree": 0}, "on_each_pair's_order": {"agree": 1, "disagree": 0}, "mean_difference": 1.29, "mean_absolute_difference_as_percent_of_the_mean_size": 18.3, "mean_absolute_difference_in_changes_between_members_as_percent_of_their_mean_size": 31.8}}}]}